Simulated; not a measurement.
{"formula": "Ca8AuGa2", "space_group": "C2/m", "property": "Bader charges", "method": {"name": "r²SCAN, with Bader's analysis of the density", "program": "our DFT code", "known_error": "In our tests on over 100 crystals, our DFT code's and VASP's mean charges of an element differed by 0.01 e in the median, and by about 0.3 e at most, in perchlorates, where our DFT code's match a calculation with all the electrons."}, "notes": ["Sites are numbered by element in the order of the structure's list, and are given only where an element's atoms differ by 0.05 e or more.", "A Bader charge is not an oxidation state: in a salt it's usually smaller, and in an alloy it also counts how the atoms share the space.", "Our own script averages the atoms' charges, and gives any maximum of the density on a bond between two like atoms of a non-metal or metalloid to those atoms.", "Electrons between the atoms, as in an electride, count as an atom's unless the density has a maximum there.", "The values leave out spin–orbit coupling."], "structure": {"cell": {"a": 18.742, "b": 5.203, "c": 7.247, "beta": 107.98}, "sites": [["Ca", "4i", 0.0962, 0, 0.4412], ["Ca", "4i", 0.1648, 0, 0.9605], ["Ca", "4i", 0.2929, 0, 0.6888], ["Ca", "4i", 0.4687, 0, 0.2044], ["Au", "2a", 0, 0, 0], ["Ga", "4i", 0.317, 0, 0.2924]], "relaxed_in": "r²SCAN", "starting_structure": "a calculated one from the Alexandria database"}, "values": {"mean_charges_e": {"Ca": 1.18, "Au": -3.38, "Ga": -3.04}, "charges_of_unlike_sites_e": {"Ca1": 1.13, "Ca2": 1.23, "Ca3": 1.17, "Ca4": 1.2}, "mean_basin_volumes_Å3": {"Ca": 18.8, "Au": 66.7, "Ga": 59.4}}, "ground_state": {"method": "r²SCAN", "program": "our DFT code", "energy_above_hull_meV_per_atom": 26, "magnetic_order": "none"}, "run_times": {"this_property": ["Our DFT code, r²SCAN single point with Bader charges (11 atoms, 315 k-points): 11 s on 16 vCPUs (AMD EPYC)."]}}